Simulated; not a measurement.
{"formula": "KAl3(SO4)2(OH)6", "space_group": "R-3m", "property": "the elastic constants, and the bulk, shear and Young's moduli", "method": {"name": "small strains, starting from the crystal as relaxed in MS2", "program": "VASP 6.6.1", "run_in": "MS2", "as_run": ["VASP strained the relaxed crystal, in MS2."], "by_quantity": ["bulk modulus: MS2, Hill's mean"], "in_general": "The cell is strained slightly along each independent direction, its atoms are relaxed, and the elastic constants are read from the stresses, in the ground state's own method and magnetic order. The moduli are Hill's means for a dense polycrystal at 0 K. They say how a perfect crystal gives at first, and nothing of when it yields or breaks. Our DFT code, VASP or ABINIT gives the forces and stresses, and our own scripts fit the constants to them. Outside our DFT code they also relax the atoms, and they correct VASP's stress for its cutoff."}, "notes": ["VASP strained the relaxed crystal, in MS2."], "structure": {"cell": {"a": 6.99, "c": 17.381}, "sites": [["K", "3a", 0, 0, 0], ["Al", "9d", 0.5, 0, 0.5], ["H", "18h", 0.1376, 0.8624, 0.554], ["S", "6c", 0, 0, 0.302], ["O", "6c", 0, 0, 0.3857], ["O", "18h", 0.1154, 0.8846, 0.7271], ["O", "18h", 0.126, 0.874, 0.1402]], "relaxed_in": "MS2", "starting_structure": "a measured one from the Crystallography Open Database"}, "values": {"bulk_modulus_in_GPa": 61, "shear_modulus_in_GPa": 50, "Young's_modulus_in_GPa": 118}, "notes_on_the_results": {"notes": ["Elastic constants in GPa (atoms relaxed under strains of about 1%, x along a and y in the plane of a and b): C₁₁ = 186, C₁₂ = 46.4, C₁₃ = 23.0, C₃₃ = 65.0, C₄₄ = 41.9, C₁₄ = 4.2.", "A polycrystal, by Hill's mean: bulk modulus 60.6 GPa, shear modulus 50.4 GPa, Young's modulus 118 GPa, Poisson's ratio 0.17."]}, "run_times": {"this_calculation": ["The learned potential PET-OMat, finite-difference Hessian to precondition DFT's relaxation, 5 runs (26 atoms): 9 to 14 s each on 4 vCPUs (Intel Xeon), summing to 59 s.", "VASP, MS2 relaxation in a fixed cell for the elastic constants, 5 runs (26 atoms, 108 k-points): from 3.0 min (2 steps) to 16 min (7 steps) on 16 vCPUs, summing to 47 min.", "Together these used 13 vCPU-hours."]}}